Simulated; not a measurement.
{"formula": "Ca3Ir", "space_group": "Pnma", "property": "optical response and colour of a metal", "method": {"name": "r²SCAN", "program": "dft", "known_error": "In our tests on 21 metals, its reflectance near 633 nm missed the measured one by 4 percentage points in the median, but by 19 to 28 in copper, TiN and AuAl₂, and in an earlier test by 38 in VN."}, "notes": ["The spectrum is that of independent particles, without local fields or spin–orbit coupling. The free electrons' damping isn't calculated, but taken as 0.1 eV. The transitions between bands are smeared by 0.1 eV, and their lifetimes, which would smooth peaks and dips, are left out.", "A reflectance is a flat surface's at normal incidence, and the colour is that of its mirror reflection in daylight. They and ε are means over polarisations. The film is free-standing and has that mean ε, and the sunlight is AM1.5G. The sphere is far smaller than the wavelength, and a value for a range is a mean over photon energy.", "The lowest plasmon is taken as the first energy at which ε₁ rises through zero with an ε₂ under 2, or under 5 if that zero is sharp. The strongest peak of energy loss can lie far higher. Over 8 eV ε₁ often grazes zero, so the plasmon can be many eV wide, and another zero could have counted. Its energy hasn't been tested against measurement."], "structure": {"cell": {"a": 7.757, "b": 9.252, "c": 6.412}, "sites": [["Ca", "4c", 0.0426, 0.25, 0.1384], ["Ca", "8d", 0.166, 0.0667, 0.6573], ["Ir", "4c", 0.3733, 0.25, 0.9564]], "relaxed_in": "r²SCAN", "starting_structure": "a calculated one from the Alexandria database"}, "values": {"unscreened_plasma_energy_of_free_electrons_eV": 2.42, "least_unscreened_plasma_energy_over_polarisations_eV": 2.24, "polarisation_of_plasmon_and_onset": "along c", "lowest_plasmon_eV": 8.71, "interband_onset_eV": null, "reflectance_percent": {"450 nm": 49, "550 nm": 48, "633 nm": 52, "650 nm": 52}, "permittivity_at_633_nm": {"ε1": -2.7, "ε2": 14}, "interband_ε2": {"0.5 eV": 44, "0.75 eV": 30, "1 eV": 26, "1.25 eV": 22, "1.5 eV": 17, "2 eV": 13, "3 eV": 8.4, "5 eV": 3.3}, "plasmonic_quality_−ε1/ε2_at_633_nm": 0.19, "colour_CIELAB": {"L*": 75, "a*": 4, "b*": 1, "C*": 4}, "sunlight_absorbed_by_an_opaque_piece_percent": 47, "daylight_through_a_10_nm_film_percent": 36, "width_of_hyperbolic_range_eV": 0.0, "absorption_of_a_small_sphere_in_water_um2_per_um3": {"400 to 700 nm": 25, "700 to 1350 nm": 7.5}, "mean_interband_ε2_from_800_to_2500_nm": 27}, "ground_state": {"method": "r²SCAN", "program": "dft", "energy_above_hull_meV_per_atom": 0, "magnetic_order": "none"}, "notes_on_the_results": {"notes": ["The free electrons' plasma energy is 2.42 eV (2.2 along a, 2.4 along b and 2.6 along c). The plasmon is given for light polarised along c, where the crystal conducts best. With the transitions between bands, the lowest plasmon lies at 8.71 eV, where that polarisation's ε₁ rises through zero and ε₂, with the free electrons' part, is 1.1.", "For light polarised along c, the ε₂ of the transitions between bands is already over 1 at 0.3 eV, the lowest energy that is looked at, so no onset is given. A clear window, in which it stays under 1 just above the plasmon, is looked for only where the plasmon lies under 5 eV.", "At 633 nm, by axis, ε is 0.45 + 13i along a, −2.9 + 16i along b and −5.7 + 13i along c. Depending on the polarisation, it reflects 46% along a, 54% along b and 57% along c, a contrast of 11 points.", "The absorption of a small sphere of it in water has no strong, clear peak between 0.5 and 5 eV, but rises to 102 μm² per μm³ by 5 eV. The sphere's plasmon needs ε₁ near −3.5 and a small ε₂.", "From 1.36 eV to 2.66 eV, ε₁ is negative for one polarisation and positive for another, and that is the widest of several such stretches. But to count as hyperbolic it has to be larger in size than ε₂ in both, and no such range is 0.05 eV wide. Within that stretch it comes nearest at 2.44 eV, where ε is 2.6 + 11i along a, −3.2 + 11i along b and −2.6 + 10i along c."]}, "run_times": {"this_property": ["r²SCAN single point with independent-particle optics (16 atoms, 144 k-points, 72-point k-mesh for the optics, 301 bands, k·p interpolation between the k-points): 58 s on 16 vCPUs (AMD EPYC)."]}}